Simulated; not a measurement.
{"formula": "FeZn7", "space_group": "Fm-3m", "property": "Bader charges", "method": {"name": "r²SCAN, with Bader's analysis of the density", "program": "our DFT code", "known_error": "In our tests on over 100 crystals, our DFT code's and VASP's mean charges of an element differed by 0.01 e in the median, and by about 0.3 e at most, in perchlorates, where our DFT code's match a calculation with all the electrons."}, "notes": ["Sites are numbered by element in the order of the structure's list, and are given only where an element's atoms differ by 0.05 e or more.", "A Bader charge is not an oxidation state: in a salt it's usually smaller, and in an alloy it also counts how the atoms share the space.", "Our own script averages the atoms' charges, and gives any maximum of the density on a bond between two like atoms of a non-metal or metalloid to those atoms.", "Electrons between the atoms, as in an electride, count as an atom's unless the density has a maximum there.", "The remaining notes are on the crystal's structure and ground state.", "r²SCAN puts the magnetic metals Cr, Fe and Co too low in energy beside many of their compounds, so one that has been made can seem unstable, most of all where that element is among its competing phases.", "r²SCAN can give a metal moments that are too large, or that the real one lacks, and can choose the wrong order."], "values": {"mean_charges_e": {"Fe": 0.13, "Zn": -0.02}, "charges_of_unlike_sites_e": {"Zn1": 0.06, "Zn2": -0.03}, "mean_basin_volumes_Å3": {"Fe": 13.2, "Zn": 13.6}}, "structure": {"cell": {"a": 7.57}, "sites": [["Fe", "4a", 0, 0, 0], ["Zn", "4b", 0.5, 0.5, 0.5], ["Zn", "24d", 0, 0.25, 0.25]], "relaxed_in": "r²SCAN", "starting_structure": "a calculated one from the Alexandria database"}, "ground_state": {"method": "r²SCAN", "program": "our DFT code", "energy_above_hull_meV_per_atom": 27, "magnetic_order": "ferromagnetic"}, "run_times": {"this_property": ["Our DFT code, r²SCAN single point with Bader charges (8 atoms, 9×9×9 k-mesh, spin-polarised): 29 s on 4 vCPUs (AMD EPYC)."]}}